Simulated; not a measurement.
{"material": "amorphous SiO₂/largely crystalline HfO₂ with an oxide layer of 50% U and 50% Zr", "family": "dipole layers between amorphous silica and largely crystalline hafnia", "design": {"dopant": "U", "codopant": "Zr", "share": 50}, "added_cations_1e14_per_cm2": {"U": 3.63, "Zr": 3.63}, "method": "Learned potentials made this structure. NEP89 quenched the two films, and PET-MAD relaxed them, and then, with every mass set to 25 u, melted the middle of the stack at 5000 K, held it at 3200 K for 4.5 ps, cooled it to 1400 K in 9 ps and then to 100 K, and relaxed it. r²SCAN at 500 eV (PAW, Γ point, dipole correction) then relaxed it for up to 12 steps, towards 0.12 eV/Å. Atoms tagged 0 stayed where the potentials put them, and those tagged 2 moved as one body. The undoped stacks' and crystalline oxides' values were calculated beforehand in the DFT code, with the same PAW files. A threshold shift is the vacuum step of a blank, which is the same stack with a layer of HfO₂, less this stack's.", "check_against_measurements": "This method missed its check: for six elements, differences between mean shifts were 0.32 V off, where 0.25 was allowed and predicting no change gives 0.44. That supports a large change's direction, and not its size. The other quantities are unchecked. No measured shift was compared for U. No measured shift was compared for Zr.", "limits": "There is no silicon channel, gate metal or fixed charge, and the layer was put at the interface by hand. The potentials have no explicit long-range electrostatics. PET-MAD's energies favour large dipoles more than r²SCAN's do, so it probably exaggerates differences between layers. The slab's free faces can set its gap. The melt's height is fixed by an assumed volume for each oxide, which the added thickness mostly repeats.", "note": "This is one small glass. Its step scatters from glass to glass by 0.6 to 1.2 V, depending on the layer, so only the mean of many is a prediction. A state's shares are as the DFT code divides it among the atoms, and another division would give other shares.", "zero_of_the_shifts": "The blank only adds HfO₂ to HfO₂, which should shift nothing, yet its vacuum step lies 0.26 ± 0.05 V from that of the stack with no layer, for an unknown cause. So the zero of these shifts is unsure by about that much, and those from the blank were mostly more negative than the measured ones. This layer's mean shift is negative from the blank and positive from the stack with no layer, so the calculation doesn't show which way it moves a threshold.", "threshold_shift_of_all_cells_V": {"mean": -0.184, "standard_error": 0.067, "cells": 123, "mean_from_the_stack_with_no_layer": 0.084}, "r2SCAN": {"vacuum_step_hafnia_less_silica_eV": -0.757, "slab_gap_eV": 0.803, "highest_filled_state_shares": {"O": 0.96, "Si": 0.0, "Hf": 0.04, "U": 0.0, "Zr": 0.0}, "lowest_empty_state_shares": {"O": 0.12, "Si": 0.0, "Hf": 0.0, "U": 0.88, "Zr": 0.0}, "threshold_shift_V": -0.787, "largest_force_left_eV_per_angstrom": 0.059, "dopants": {"U": {"effective_coordination_number": 3.7, "oxygen_bond_angstrom": 1.958, "share_of_its_oxygens_on_Si": 0.4, "share_of_its_oxygens_on_Hf": 0.33}, "Zr": {"effective_coordination_number": 5.14, "oxygen_bond_angstrom": 2.081, "share_of_its_oxygens_on_Si": 0.5, "share_of_its_oxygens_on_Hf": 0.55}}, "Si_O_Si_bridges": 38, "oxygens_on_one_Si": 20, "O_O_bonds": 0}, "structure_from_the_learned_potentials": {"cell_angstrom": [10.5, 10.5, 30.0], "elements": "O Si Si Si O O O Si O O O O O O O Si O O Si Si O O Si O O Si O O Si O Si O Si O Si O O O Si O O O O O Si Si O O O Si O O O O Si O O Si O O O O O Si O Si O Si Si Si O O O O O Hf O Hf O O Hf Hf Hf Hf Hf O O O Hf O O O O Hf O Hf O O O O O O O O O O O O O Hf O Hf Hf O Hf Hf O O O O Hf Hf O O O Hf O O Hf O Hf Hf Hf O O O Hf O O O O Hf O O O O O U O O O O O O O O O Zr O O O Zr O U U U O Zr O O O Zr", "tags": "1110101001101010110001001000111010000111111011110110101010000101001110101111211111112121212222212212122212221221222111112111222111222211221221211111111111111111111111111111", "positions_angstrom": [[0.038, 0.779, 13.175], [8.266, 1.512, 10.857], [6.448, 9.514, 13.02], [6.634, 8.382, 7.562], [5.366, 9.067, 14.141], [3.826, 2.789, 8.876], [8.298, 2.158, 12.361], [9.465, 2.589, 8.329], [0.504, 2.255, 7.865], [10.318, 8.353, 13.768], [0.398, 8.211, 10.969], [0.215, 10.23, 7.823], [8.943, 0.062, 10.93], [9.564, 5.928, 6.142], [4.909, 10.373, 10.312], [0.152, 10.073, 6.187], [4.029, 5.641, 9.528], [4.994, 3.914, 10.976], [8.408, 1.641, 5.893], [4.251, 2.934, 7.337], [5.741, 6.997, 7.563], [2.22, 9.628, 12.671], [5.97, 5.375, 7.484], [7.142, 5.053, 6.421], [6.061, 6.22, 11.228], [5.689, 0.572, 6.155], [8.088, 7.968, 7.018], [10.138, 7.206, 8.452], [0.365, 1.08, 14.711], [7.928, 9.562, 13.654], [5.473, 5.204, 10.161], [8.391, 1.663, 7.527], [3.646, 3.142, 10.481], [6.766, 9.087, 9.004], [2.854, 0.858, 6.2], [1.548, 0.157, 5.528], [4.211, 0.313, 5.485], [1.205, 0.757, 10.051], [0.57, 7.101, 9.754], [6.707, 1.686, 10.415], [3.962, 1.827, 11.393], [8.925, 9.644, 19.247], [2.974, 7.063, 11.574], [4.683, 4.481, 7.037], [1.048, 4.675, 11.662], [5.685, 8.988, 10.188], [4.506, 8.072, 9.676], [9.2, 2.434, 9.905], [3.076, 2.492, 6.275], [8.82, 8.348, 14.366], [2.051, 7.282, 9.127], [6.43, 4.784, 8.92], [0.433, 5.648, 10.515], [9.149, 4.119, 7.933], [6.831, 3.502, 17.285], [2.651, 0.53, 7.81], [6.376, 8.703, 11.634], [9.586, 7.378, 6.919], [9.504, 0.503, 5.494], [8.792, 3.213, 5.494], [6.974, 1.133, 5.304], [2.247, 3.796, 10.99], [6.045, 9.573, 6.649], [5.392, 1.107, 11.174], [5.433, 1.809, 7.191], [8.686, 4.574, 6.439], [10.439, 3.678, 12.341], [8.886, 3.597, 12.79], [3.361, 7.032, 10.026], [1.196, 0.878, 8.444], [8.134, 4.816, 11.939], [10.424, 8.464, 6.022], [10.475, 5.492, 15.631], [8.514, 2.89, 20.991], [1.118, 2.24, 20.941], [10.339, 3.955, 20.505], [10.217, 1.231, 22.881], [2.78, 4.196, 18.344], [5.082, 7.882, 20.734], [6.41, 2.774, 18.703], [3.317, 9.992, 14.403], [5.313, 6.68, 19.03], [10.238, 8.085, 20.319], [9.984, 2.517, 17.073], [6.717, 5.01, 24.269], [1.224, 8.819, 17.041], [4.968, 8.962, 24.634], [1.859, 0.6, 15.057], [4.969, 7.594, 23.164], [1.581, 4.577, 19.746], [3.213, 3.759, 22.684], [6.717, 6.477, 22.875], [10.22, 3.759, 22.687], [10.217, 5.008, 24.272], [3.215, 1.23, 22.878], [1.747, 1.045, 19.561], [4.964, 3.712, 24.634], [1.47, 8.958, 24.635], [5.08, 2.542, 20.984], [10.216, 6.478, 22.879], [7.091, 7.657, 18.569], [1.469, 3.712, 24.646], [1.466, 0.901, 24.696], [8.467, 0.905, 24.695], [0.11, 2.685, 15.022], [8.463, 6.156, 24.693], [6.724, 3.757, 22.686], [4.968, 0.903, 24.688], [3.934, 9.501, 16.338], [4.968, 2.344, 23.163], [6.724, 9.007, 22.68], [5.095, 1.214, 19.44], [1.466, 7.593, 23.161], [1.466, 6.155, 24.693], [8.468, 7.595, 23.161], [2.836, 7.743, 16.791], [6.903, 5.514, 19.993], [9.703, 5.842, 20.353], [3.546, 0.062, 20.1], [1.524, 7.455, 21.084], [10.217, 10.255, 24.267], [3.048, 8.647, 20.506], [8.025, 7.003, 13.925], [7.993, 2.584, 16.602], [3.219, 6.479, 22.879], [6.719, 10.258, 24.265], [10.219, 9.008, 22.68], [5.59, 3.249, 16.25], [6.739, 3.644, 20.607], [8.402, 7.917, 21.093], [1.466, 2.346, 23.17], [8.469, 2.348, 23.168], [3.216, 10.255, 24.265], [8.472, 3.713, 24.645], [9.906, 7.477, 18.399], [4.519, 4.921, 18.947], [3.216, 5.007, 24.27], [6.721, 1.229, 22.876], [1.197, 9.59, 19.872], [4.969, 6.155, 24.696], [8.47, 8.962, 24.637], [7.124, 9.149, 20.131], [3.216, 9.007, 22.679], [3.243, 2.191, 18.68], [6.576, 0.463, 20.475], [2.914, 3.704, 14.654], [8.612, 8.591, 16.0], [6.028, 9.038, 16.51], [4.538, 1.175, 14.608], [2.591, 5.723, 16.81], [8.126, 3.862, 14.205], [1.399, 5.558, 13.005], [5.12, 7.32, 16.93], [9.463, 3.905, 18.582], [1.29, 3.461, 17.092], [5.393, 6.057, 14.24], [6.039, 0.58, 12.619], [0.355, 10.243, 11.524], [5.712, 3.405, 13.41], [5.765, 9.896, 18.371], [7.225, 5.051, 17.373], [1.633, 7.675, 12.957], [6.659, 0.28, 15.981], [1.455, 4.58, 15.176], [6.719, 5.514, 13.173], [6.259, 2.099, 14.65], [3.384, 7.645, 18.794], [9.942, 9.495, 17.421], [2.649, 7.917, 14.683], [9.871, 0.536, 15.91], [0.204, 1.065, 18.249], [8.543, 5.965, 18.67]]}, "structure_after_r2SCAN": {"cell_angstrom": [10.5, 10.5, 30.0], "elements": "O Si Si Si O O O Si O O O O O O O Si O O Si Si O O Si O O Si O O Si O Si O Si O Si O O O Si O O O O O Si Si O O O Si O O O O Si O O Si O O O O O Si O Si O Si Si Si O O O O O Hf O Hf O O Hf Hf Hf Hf Hf O O O Hf O O O O Hf O Hf O O O O O O O O O O O O O Hf O Hf Hf O Hf Hf O O O O Hf Hf O O O Hf O O Hf O Hf Hf Hf O O O Hf O O O O Hf O O O O O U O O O O O O O O O Zr O O O Zr O U U U O Zr O O O Zr", "tags": "1110101001101010110001001000111010000111111011110110101010000101001110101111211111112121212222212212122212221221222111112111222111222211221221211111111111111111111111111111", "positions_angstrom": [[0.022, 0.642, 13.183], [8.305, 1.527, 10.863], [6.528, 9.474, 12.974], [6.634, 8.382, 7.562], [5.459, 9.023, 14.115], [3.826, 2.789, 8.876], [8.37, 2.145, 12.383], [9.465, 2.589, 8.329], [0.504, 2.255, 7.865], [10.364, 8.177, 13.816], [0.402, 8.188, 10.967], [0.215, 10.23, 7.823], [8.949, 0.063, 10.897], [9.564, 5.928, 6.142], [4.955, 10.437, 10.284], [0.152, 10.073, 6.187], [4.049, 5.699, 9.483], [4.965, 3.972, 10.988], [8.408, 1.641, 5.893], [4.251, 2.934, 7.337], [5.741, 6.997, 7.563], [2.246, 9.621, 12.655], [5.97, 5.375, 7.484], [7.142, 5.053, 6.421], [6.092, 6.234, 11.197], [5.689, 0.572, 6.155], [8.088, 7.968, 7.018], [10.138, 7.206, 8.452], [0.36, 0.971, 14.707], [8.025, 9.41, 13.545], [5.464, 5.231, 10.136], [8.391, 1.663, 7.527], [3.663, 3.127, 10.482], [6.766, 9.087, 9.004], [2.854, 0.858, 6.2], [1.548, 0.157, 5.528], [4.211, 0.313, 5.485], [1.225, 0.766, 10.052], [0.574, 7.093, 9.741], [6.744, 1.763, 10.451], [4.022, 1.849, 11.428], [9.157, 9.5, 19.32], [3.013, 7.099, 11.529], [4.683, 4.481, 7.037], [1.084, 4.673, 11.625], [5.664, 9.021, 10.156], [4.459, 8.164, 9.609], [9.233, 2.451, 9.912], [3.076, 2.492, 6.275], [8.854, 8.224, 14.362], [2.041, 7.299, 9.096], [6.43, 4.784, 8.92], [0.455, 5.631, 10.48], [9.149, 4.119, 7.933], [6.947, 3.507, 17.24], [2.651, 0.53, 7.81], [6.342, 8.694, 11.593], [9.586, 7.378, 6.919], [9.504, 0.503, 5.494], [8.792, 3.213, 5.494], [6.974, 1.133, 5.304], [2.247, 3.759, 10.952], [6.045, 9.573, 6.649], [5.448, 1.132, 11.19], [5.433, 1.809, 7.191], [8.686, 4.574, 6.439], [10.484, 3.705, 12.364], [8.92, 3.614, 12.759], [3.364, 7.08, 9.976], [1.196, 0.878, 8.444], [8.137, 4.761, 11.851], [10.424, 8.464, 6.022], [10.516, 5.412, 15.56], [8.79, 2.723, 20.91], [1.403, 2.088, 20.857], [10.598, 3.792, 20.454], [10.525, 1.059, 22.807], [2.953, 4.075, 18.164], [5.364, 7.744, 20.642], [6.626, 2.728, 18.655], [3.349, 10.01, 14.374], [5.54, 6.534, 18.873], [10.532, 7.97, 20.306], [10.081, 2.417, 17.058], [7.025, 4.838, 24.195], [1.36, 8.728, 17.024], [5.276, 8.79, 24.56], [1.875, 0.54, 15.06], [5.276, 7.422, 23.089], [1.797, 4.421, 19.6], [3.52, 3.588, 22.609], [7.024, 6.306, 22.801], [10.528, 3.588, 22.612], [10.524, 4.837, 24.198], [3.523, 1.059, 22.804], [1.95, 0.911, 19.442], [5.272, 3.541, 24.56], [1.777, 8.787, 24.561], [5.379, 2.438, 20.919], [10.524, 6.307, 22.805], [7.215, 7.709, 18.539], [1.777, 3.54, 24.572], [1.774, 0.73, 24.622], [8.774, 0.733, 24.621], [0.089, 2.576, 14.978], [8.771, 5.985, 24.619], [7.032, 3.586, 22.612], [5.276, 0.731, 24.614], [4.066, 9.423, 16.273], [5.275, 2.172, 23.088], [7.032, 8.835, 22.606], [5.263, 1.201, 19.344], [1.774, 7.422, 23.086], [1.774, 5.983, 24.619], [8.775, 7.424, 23.087], [2.962, 7.649, 16.728], [7.108, 5.425, 19.949], [9.974, 5.668, 20.304], [3.772, -0.048, 19.949], [1.834, 7.317, 20.997], [10.525, 10.084, 24.192], [3.331, 8.548, 20.437], [7.987, 6.898, 13.991], [8.106, 2.616, 16.522], [3.526, 6.308, 22.805], [7.027, 10.087, 24.191], [10.527, 8.836, 22.605], [5.688, 3.228, 16.229], [7.036, 3.538, 20.557], [8.703, 7.657, 21.041], [1.774, 2.174, 23.096], [8.777, 2.176, 23.094], [3.524, 10.083, 24.191], [8.78, 3.542, 24.57], [10.094, 7.37, 18.37], [4.696, 4.808, 18.737], [3.524, 4.836, 24.196], [7.028, 1.058, 22.801], [1.447, 9.47, 19.837], [5.276, 5.984, 24.622], [8.778, 8.79, 24.562], [7.337, 8.894, 20.265], [3.524, 8.835, 22.604], [3.419, 2.085, 18.547], [6.623, 0.176, 20.29], [2.864, 3.546, 14.5], [8.622, 8.536, 15.984], [6.152, 9.02, 16.354], [4.581, 1.152, 14.559], [2.69, 5.637, 16.664], [8.161, 3.933, 14.158], [1.496, 5.55, 12.942], [5.322, 7.266, 16.776], [9.599, 3.826, 18.534], [1.383, 3.342, 16.998], [5.346, 6.046, 14.091], [6.122, 0.549, 12.607], [0.362, 10.206, 11.483], [5.735, 3.355, 13.427], [5.961, 10.188, 17.867], [7.313, 5.069, 17.386], [1.697, 7.656, 12.956], [6.88, 0.357, 15.585], [1.464, 4.47, 15.066], [6.709, 5.461, 13.106], [6.354, 2.048, 14.618], [3.655, 7.58, 18.688], [10.062, 9.384, 17.46], [2.743, 7.906, 14.64], [9.918, 0.413, 15.927], [0.332, 0.954, 18.222], [8.776, 5.853, 18.679]]}, "run_times": ["melt and quench of 2 cells with the learned potential PET-MAD, 64 runs (172 atoms): 4,223 to 6,069 s each on 4 vCPUs (AMD EPYC).", "r²SCAN relaxation, 127 runs (172 atoms): 439 to 5,403 s each on 16 vCPUs (AMD EPYC, Intel Xeon).", "HSE06 single point, 4 runs (172 atoms): 706 to 1,193 s each on 16 vCPUs (AMD EPYC, Intel Xeon)."]}